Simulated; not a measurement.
{"formula": "La2PdCuGe4", "space_group": "Amm2", "property": "relaxed structure and formation energy", "method": {"name": "r²SCAN", "program": "dft", "known_error": "On alloys and other crystals with few anions or none in our tests, it missed measured formation enthalpies by 0.05 eV per atom and volumes by 1.5% on average. Its competing phases and elements may have used any of our builds. Put on one zero, their energies agreed within 0.13 meV per atom in nine of ten, but about one magnetic run in fifty ended in another state."}, "notes": ["A learned potential took the relaxation's first steps, and DFT finished it. No distortion of lower symmetry was looked for, except any that an order of spins or orbitals brings, so the crystal may be unstable against one.", "The hull is built from a list of measured and predicted phases of these elements, in the same method. Most of those were relaxed by a learned potential and then loosely by DFT, which in a few left the potential's cell as it was.", "In our tests the cohesive energies of 22 transition metals missed by 0.4 eV per atom on average, and a compound carries its elements' errors in proportion.", "The states at the Fermi level are averaged over about 0.1 eV.", "A label such as La1 counts that element's sites, in the structure's order.", "The formation energy is relative to double hcp La, fcc Pd (ferromagnetic in r²SCAN, unlike the real metal; the moments lower that metal by about 10 meV per Pd atom), fcc Cu and diamond Ge.", "Our list of phases has no other structure of this formula, so none was compared."], "structure": {"cell": {"a": 4.322, "b": 4.403, "c": 17.356}, "sites": [["La", "2a", 0, 0, 0], ["La", "2b", 0.5, 0, 0.2136], ["Pd", "2a", 0, 0, 0.7901], ["Cu", "2b", 0.5, 0, 0.4326], ["Ge", "2a", 0, 0, 0.3606], ["Ge", "2a", 0, 0, 0.6471], ["Ge", "2b", 0.5, 0, 0.5702], ["Ge", "2b", 0.5, 0, 0.8627]], "relaxed_in": "r²SCAN", "before_relaxation": {"source": "a calculated one from the Open Quantum Materials Database", "space_group": "Amm2", "cell": {"a": 4.369, "b": 4.426, "c": 17.347}, "sites": [["La", "2a", 0, 0, 0], ["La", "2b", 0.5, 0, 0.2138], ["Pd", "2a", 0, 0, 0.7894], ["Cu", "2b", 0.5, 0, 0.4314], ["Ge", "2a", 0, 0, 0.3605], ["Ge", "2a", 0, 0, 0.6458], ["Ge", "2b", 0.5, 0, 0.57], ["Ge", "2b", 0.5, 0, 0.8624]]}}, "values": {"formation_energy_eV_per_atom": -0.785, "energy_above_hull_meV_per_atom": 0, "cohesive_energy_eV_per_atom": 4.71, "band_gap_eV": 0.0, "states_at_fermi_level_per_eV_per_atom": 0.34, "unenhanced_sommerfeld_coefficient_mJ_per_K2_per_mol_of_atoms": 0.79, "density_g_per_cm3": 7.42, "volume_Å3_per_atom": 20.64, "magnetic_order": "none", "dimensions_of_bonding": 3, "is_polar": true, "nearest_neighbours_Å": {"Cu–Ge": 2.39, "Pd–Ge": 2.48, "La–Ge": 3.22}, "neighbours": {"La1": "10 Ge at 3.22 to 3.37 Å and 4 Cu at 3.30 Å", "La2": "10 Ge at 3.29 to 3.40 Å and 4 Pd at 3.36 Å", "Pd": "5 Ge (1 at 2.48, 2 at 2.50 and 2 at 2.52 Å) and 4 La at 3.36 Å", "Cu": "5 Ge (1 at 2.39, 2 at 2.50 and 2 at 2.51 Å) and 4 La at 3.30 Å", "Ge1 and Ge4": "2 Cu at 2.50 to 2.51 Å, 2 Pd at 2.50 to 2.52 Å, 4 Ge at 3.09 Å and 4 La at 3.22 to 3.40 Å", "Ge2": "1 Pd at 2.48 Å, 2 Ge at 2.54 Å and 6 La (4 at 3.29 and 2 at 3.37 Å)", "Ge3": "1 Cu at 2.39 Å, 2 Ge at 2.54 Å and 6 La at 3.32 Å"}, "shortest_distances_of_other_pairs_Å": {"Pd–Cu": 3.95}, "lowest_mixture_of_other_formulas": [{"formula": "LaCuGe2", "space_group": "Cmcm", "share_of_atoms": 0.5, "formation_energy_eV_per_atom": -0.678, "structure_is_from": "the Materials Project"}, {"formula": "LaPdGe2", "space_group": "Cmcm", "share_of_atoms": 0.5, "formation_energy_eV_per_atom": -0.885, "structure_is_by_analogy": true}], "energy_above_that_mixture_meV_per_atom": -3}, "notes_on_the_results": {"notes": ["No lower state came from starting with parallel spins."]}, "run_times": {"relaxation_and_ground_state": ["The learned potential PET-MAD, first guess at the structure, which DFT may not use (8 atoms): 8 s on 4 vCPUs (AMD EPYC).", "r²SCAN single point, 5 runs (8 atoms): from 17 s (64 k-points, spin-polarised) to 44 s (512 k-points) on 4 vCPUs, summing to 2.2 min.", "r²SCAN relaxation (8 atoms, 280 k-points, 5 steps): 13 s on 16 vCPUs (AMD EPYC).", "r²SCAN single point with band energies (8 atoms, 270 k-points, bands at 238 k-points): 16 s on 16 vCPUs (AMD EPYC).", "Together these used 17 vCPU-minutes."]}}